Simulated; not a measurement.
{"formula": "PbS", "space_group": "Fm-3m", "property": "point defect", "of": {"defect": "Pb vacancy"}, "method": {"name": "r²SCAN+rVV10 supercell at one k-point, searched from several starting structures in PBEsol, corrected for its size, and set against HSE06's band edges, with the energies of the states that are stable or nearly so from a larger supercell of 128 atoms", "program": "VASP 6.6.1, with our DFT code for the band edges and the permittivity, and pydefect 0.10.1 for the correction", "known_error": "This sort of defect wasn't checked systematically, but donors' levels deeper than 0.1 eV were 0.4 eV from measured ones on average, and anion vacancies' 0.6 eV; formation energies were 0.5 eV off for Schottky and Frenkel pairs, nearly all in halides, and a like calculation of neutral oxygen vacancies was 0.8 eV off; those tests had no larger supercell."}, "notes": ["Charges from +2 to −2 were calculated, in a supercell of 54 atoms whose images lie 12.6 Å apart. There, at one mean-value k-point, away from Γ, VASP relaxed 20 defect structures with PBEsol, and then, with r²SCAN+rVV10, the best at each charge that the defect held. A relaxation stops, often at its first step in the second functional, once it is predicted to gain under 4 meV more in the first or 8 meV in the second, and that gain is counted. One that runs out of steps may have up to 50 meV left. The size correction (after Kumagai and Oba) uses a static permittivity of over 200.", "At a charge of 0 or above, the vacancy's holes can bond the anions around it in many ways. So further starting structures brought those anions together, or moved one towards the empty site. The most promising new structures, if any, were also relaxed in r²SCAN+rVV10, and count where it finds them clearly lower. A still lower one isn't ruled out.", "Only the nearest neighbours are listed, so longer bonds may be left out.", "The remaining notes are on the crystal's structure and ground state.", "The ground state's two gaps alone don't show whether spin–orbit coupling has inverted the bands.", "Without spin–orbit coupling, the gap in r²SCAN+rVV10 of a compound of Pb, Bi or Po can be far wider than the real one, as it is in PbTe and Bi₂Te₃.", "With spin–orbit coupling a gap in r²SCAN+rVV10 is usually too narrow, unless the bands are inverted, so it needn't be nearer the real one than the gap without."], "caution": "Some of these results are doubtful; see the notes after them.", "values": {"host_band_gap_eV": 0.81, "stable_charges": [0, -1, -2], "transition_levels": [{"charges": "0/-1", "above_valence_band_eV": 0.0, "below_conduction_band_eV": 0.8, "kind": "shallow acceptor"}, {"charges": "-1/-2", "above_valence_band_eV": 0.0, "below_conduction_band_eV": 0.8, "kind": "shallow acceptor"}], "formation_energy_with_fermi_level_at_valence_band_top_eV": {"0": 0.76, "-1": 0.77, "-2": 0.77}, "formation_energy_with_fermi_level_in_mid_gap_eV": -0.04, "growth_for_these_energies": {"favours_the_defect": "most", "chemical_potentials_from_elements_at_0_K_eV": {"Pb": -1.34}, "in_equilibrium_with": ["elemental S"]}, "opposite_growth": {"chemical_potentials_from_elements_at_0_K_eV": {"Pb": 0.0}, "in_equilibrium_with": ["elemental Pb"], "adds_to_formation_energy_eV": 1.34}}, "structure": {"cell": {"a": 5.941}, "sites": [["Pb", "4a", 0, 0, 0], ["S", "4b", 0.5, 0.5, 0.5]], "relaxed_in": "r²SCAN+rVV10", "starting_structure": "a measured one from the Crystallography Open Database"}, "ground_state": {"method": "r²SCAN+rVV10", "program": "our DFT code", "energy_above_hull_meV_per_atom": 0, "magnetic_order": "none"}, "notes_on_the_results": {"notes": ["Aligned by the mean electrostatic potential, HSE06's valence-band top lies 0.16 eV below r²SCAN+rVV10's, and its conduction-band bottom 0.06 eV above r²SCAN+rVV10's, whose gap is 0.59 eV with the supercell's settings. These values leave out spin–orbit coupling, which narrows the ground state's gap by 0.48 eV. Unless it is said below, a deep level stays put while those edges move, so its depth changes by that edge's shift.", "With r²SCAN+rVV10, VASP also relaxed the states that are stable or nearly so in a larger supercell, of 128 atoms whose images lie 16.8 Å apart, and corrected them likewise. That changed their energies by +0.08 eV at −2. The results include those changes, while the structures and any other state's energy are the first cell's. Counting from the valence-band top, the first cell alone gave (0/−1) shallow, under 0.01 eV from the valence-band top by a hydrogen-like model; (−1/−2) shallow, under 0.01 eV from the valence-band top by a hydrogen-like model.", "The level (0/−1) is shallow: no deeper state of its hole was found by a search that began in PBEsol, and a hydrogen-like model with a calculated band mass of 0.16 free-electron masses binds it by under 0.01 eV. The level (−1/−2) is shallow: no deeper state of its hole was found by a search that began in PBEsol, and a hydrogen-like model with a calculated band mass of 0.16 free-electron masses binds it by under 0.01 eV.", "At a charge of −2, its 6 nearest S (at first 2.97 Å away) move about 0.05 Å outwards.", "At a charge of 0 it or the atoms near it can rearrange, but the best such structure that was found misses being stable by 0.63 eV where it comes nearest: one S atom nearby moves 1.2 Å towards the site, and then has 1 S at 2.09 Å, while one other S atom moves 1.0 Å towards the site.", "With the Fermi level at the valence-band top, the formation energy is 1.52 eV at a charge of +2. By these runs that charge is never stable, and in a larger cell the defect may not keep it.", "With the Fermi level less than 0.42 eV below the conduction-band bottom its energy is below zero, so it would form until it had pushed the Fermi level back."]}, "run_times": {"this_property": ["Our DFT code, r²SCAN single point, 2 runs (2 atoms): 3 s (6×6×6 k-mesh) and 3 s (9×9×9 k-mesh) on 4 vCPUs.", "Our DFT code, r²SCAN single point with band energies, 3 runs (2 atoms): from 2 s (432 k-points, bands at 12 k-points) to 4 s (7×7×7 k-mesh, bands at 4 k-points) on 4 vCPUs (AMD EPYC), summing to 10 s.", "Our DFT code, HSE06 single point with band energies (2 atoms, 7×7×7 k-mesh, bands at 1 k-point): 10 s on 16 vCPUs (AMD EPYC).", "Our DFT code, r²SCAN DFPT Γ-point phonons, permittivity and Born charges with their ground state (2 atoms, 9×9×9 k-mesh, further k-points of its own for the field's response): 24 s on 4 vCPUs (AMD EPYC).", "Our DFT code, r²SCAN DFPT Γ-point phonons with their ground state (2 atoms, 14×14×14 k-mesh): 8 s on 16 vCPUs (AMD EPYC).", "pydefect, finite-size charge corrections, 17 runs: 2 to 3 s each on 4 vCPUs (AMD EPYC), summing to 41 s.", "Its runs, timed or not, include those on the perfect crystal, and any on an element, but not those behind its hull of competing phases."]}}